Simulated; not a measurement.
{"formula": "Ta2Al", "space_group": "P4_2/mnm", "property": "core-level shift in X-ray photoemission", "of": {"line": "Ta 4f", "reference": "tantalum, in space group 229"}, "method": {"name": "r²SCAN without spin–orbit coupling, with a core electron lifted to the Fermi level on one atom in a supercell of 60 atoms, and the valence electrons relaxed (ΔSCF). Our own script subtracts the reference crystal's result", "program": "VASP 6.6.1", "known_error": "In our tests on 43 lines of metals it missed the measured shifts by 0.3 eV on average, and Pd's and Pt's in intermetallics were about 0.6 too high."}, "notes": ["The sites of Ta are numbered as the structure lists them, and a value without a site is the mean over its atoms.", "A positive shift is a higher binding energy than the reference's. The initial-state part is from the level's depth in the ground state, and the screening part is positive where the hole is screened less well than in the reference. Satellites, vibrations and surfaces are left out.", "The level's depth is from the crystal's own cell, and the screening part from two runs of the supercell with the same settings, with the hole and without. There the hole's atom is a species of its own, and the others may have softer PAW files.", "The reference was calculated at its measured structure."], "caution": "The crystal's structure or ground state is in some doubt; see the notes after the results.", "values": {"binding_energy_from_the_fermi_level_eV": 22.09, "binding_energy_shift_eV": 0.49, "initial_state_part_eV": 0.42, "screening_part_eV": 0.07, "binding_energy_from_the_fermi_level_by_site_eV": {"Ta1": 22.39, "Ta2": 21.93, "Ta3": 22.09}, "binding_energy_shift_by_site_eV": {"Ta1": 0.79, "Ta2": 0.33, "Ta3": 0.49}, "initial_state_part_by_site_eV": {"Ta1": 0.8, "Ta2": 0.23, "Ta3": 0.41}, "screening_part_by_site_eV": {"Ta1": 0.0, "Ta2": 0.1, "Ta3": 0.08}, "counted_from": "the Fermi level", "reference_counted_from": "the Fermi level"}, "structure": {"cell": {"a": 9.904, "c": 5.188}, "sites": [["Ta", "4f", 0.3979, 0.3979, 0], ["Ta", "8i", 0.1291, 0.4644, 0], ["Ta", "8j", 0.1814, 0.1814, 0.2518], ["Al", "2a", 0, 0, 0], ["Al", "8i", 0.0664, 0.7377, 0]], "relaxed_in": "r²SCAN", "starting_structure": "a calculated one from the Materials Project"}, "ground_state": {"method": "r²SCAN", "program": "our DFT code", "energy_above_hull_meV_per_atom": 0, "magnetic_order": "none"}, "notes_on_the_results": {"notes": ["The remaining notes are on the crystal's structure and ground state.", "Learned potentials relaxed some other structures of this formula and put them higher, and DFT didn't calculate them, so one may still be lower."]}, "run_times": {"this_property": ["VASP, r²SCAN ground state with its core levels, 2 runs: 19 s (1 atom, 23×23×23 k-mesh) and 11 min (30 atoms, 180 k-points) on 16 vCPUs (AMD EPYC).", "VASP, r²SCAN ΔSCF core-level binding energy from a ground state and a core-hole run, 4 runs: from 5.0 min (27 atoms, 4×4×4 k-mesh) to 19 min (60 atoms, 3×3×3 k-mesh) on 16 vCPUs, summing to 59 min.", "Together these used 19 vCPU-hours.", "Its runs, timed or not, include those on its reference."]}}